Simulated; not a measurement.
{"formula": "TiNbF6", "space_group": "I4/mmm", "property": "infrared spectrum", "method": {"name": "r²SCAN+U (U = 1.4 eV on Ti), from the harmonic vibrations at Γ and the Born charges, with those charges from Berry phases, and with the electronic permittivity in HSE06", "program": "dft", "known_error": "In our tests of r²SCAN on 200 measured infrared and Raman lines of 41 crystals, half of the frequencies were within 1.6% and nine in ten within 7%, soft ones worst, but no intensity was compared with a measurement; none of those tests was on a magnet."}, "notes": ["In our tests HSE06's electronic permittivity was 5% below the measured one in MnO, and 7 to 25% below PBEsol+U's in four oxides.", "Only a few kinds of bond are examined in naming a mode's motion, so it may also stretch others.", "The lines are at their harmonic, transverse frequencies, and a negative one is imaginary. Stability away from Γ wasn't calculated. Intensities are areas, averaged over directions and for a mole of the formula as it's written. A relative one has the largest as 100, and is null where symmetry forbids the line. Brackets give the direction of the field that is absorbed. Only the main shares of the kinetic energy are given.", "The remaining notes are on the crystal's structure and ground state.", "r²SCAN+U can choose the wrong magnetic order, or give one to a crystal that really has none.", "With a U, an order of the d orbitals can distort a crystal far more than it really does."], "caution": "Some of these results are doubtful; see the notes after them.", "values": {"infrared_active_lines": 7, "strongest_line_cm-1": 503, "its_intensity_km_per_mol": 2275, "total_intensity_km_per_mol": 4328, "highest_polar_longitudinal_frequency_cm-1": 678, "lines": [{"frequency_cm-1": -19, "symmetry": "A2g", "relative_intensity": null, "raman_active": false, "kinetic_energy": "F 100%"}, {"frequency_cm-1": -8, "symmetry": "Eg", "relative_intensity": null, "raman_active": true, "kinetic_energy": "F 100%"}, {"frequency_cm-1": 170, "symmetry": "Eu (⊥ c)", "relative_intensity": 0, "raman_active": false, "kinetic_energy": "F 99%"}, {"frequency_cm-1": 179, "symmetry": "B1u", "relative_intensity": null, "raman_active": false, "kinetic_energy": "F 100%"}, {"frequency_cm-1": 206, "symmetry": "Eg", "relative_intensity": null, "raman_active": true, "kinetic_energy": "F 100%"}, {"frequency_cm-1": 221, "symmetry": "Eu (⊥ c)", "relative_intensity": 11, "raman_active": false, "kinetic_energy": "F 71%, Nb 26%"}, {"frequency_cm-1": 227, "symmetry": "B1g", "relative_intensity": null, "raman_active": true, "kinetic_energy": "F 100%"}, {"frequency_cm-1": 232, "symmetry": "A2u (∥ c)", "relative_intensity": 4, "raman_active": false, "kinetic_energy": "F 74%, Nb 19%"}, {"frequency_cm-1": 330, "symmetry": "A2u (∥ c)", "relative_intensity": 3, "raman_active": false, "kinetic_energy": "Ti 51%, Nb 42%"}, {"frequency_cm-1": 339, "symmetry": "Eu (⊥ c)", "relative_intensity": 9, "raman_active": false, "kinetic_energy": "Ti 72%, Nb 26%"}, {"frequency_cm-1": 503, "symmetry": "Eu (⊥ c)", "relative_intensity": 100, "raman_active": false, "kinetic_energy": "F 82%", "motion": "stretches Nb–F and Ti–F"}, {"frequency_cm-1": 511, "symmetry": "B2g", "relative_intensity": null, "raman_active": true, "kinetic_energy": "F 100%", "motion": "stretches Nb–F and Ti–F"}, {"frequency_cm-1": 518, "symmetry": "A1g", "relative_intensity": null, "raman_active": true, "kinetic_energy": "F 100%", "motion": "stretches Nb–F and Ti–F"}, {"frequency_cm-1": 522, "symmetry": "A2u (∥ c)", "relative_intensity": 64, "raman_active": false, "kinetic_energy": "F 74%, Ti 23%", "motion": "stretches Ti–F and Nb–F"}, {"frequency_cm-1": 547, "symmetry": "A1g", "relative_intensity": null, "raman_active": true, "kinetic_energy": "F 100%", "motion": "stretches Nb–F and Ti–F"}]}, "structure": {"cell": {"a": 5.728, "c": 8.09}, "sites": [["Ti", "2a", 0, 0, 0], ["Nb", "2b", 0, 0, 0.5], ["F", "4e", 0, 0, 0.2381], ["F", "8h", 0.2489, 0.2489, 0]], "relaxed_in": "r²SCAN+U (U = 1.4 eV on Ti)", "starting_structure": "a calculated one from the Open Quantum Materials Database"}, "ground_state": {"method": "r²SCAN+U", "program": "dft", "energy_above_hull_meV_per_atom": 70, "magnetic_order": "ferromagnetic"}, "notes_on_the_results": {"notes": ["By symmetry, the optical modes are 2A1g + B1g + B2g + 2Eg, seen in Raman spectra alone; 3A2u + 4Eu, seen in infrared spectra alone; and A2g + B1u, seen in neither.", "The Born charges, as means over directions and each element's atoms, are 4.80 for Ti, 2.92 for Nb and −1.29 for F. A line's dipole needn't follow from the mean Born charges, since their principal values run from 1.58 to 3.59 for Nb and from −2.83 to −0.46 for F. A flat surface's strongest phonon polariton, at which the permittivity is −1, lies at 627 cm⁻¹.", "The lowest vibration at Γ, at 19i cm⁻¹, is too near zero to tell whether the crystal would distort.", "The remaining notes are on the crystal's structure and ground state.", "The crystal's structure is within 0.1 Å of space group Fm-3m.", "The crystal's relaxation began in space group Fm-3m with 8 atoms in the primitive cell, and didn't keep that symmetry.", "The crystal has moments on Nb, which has no U, and in our tests on such compounds the gap in r²SCAN+U was typically a third of HSE06's."]}, "run_times": {"this_property": ["r²SCAN+U finite-difference Γ-point phonons with their ground state (8 atoms, 192 k-points, spin-polarised): 77 s on 16 vCPUs (Intel Xeon).", "r²SCAN+U single point with Berry-phase polarisation, 9 runs (8 atoms, 7×7×7 k-mesh, spin-polarised): 10 to 48 s each on 4 vCPUs, summing to 4.2 min.", "r²SCAN+U single point with Berry-phase polarisation, 2 runs (8 atoms, 7×7×7 k-mesh, spin-polarised): 21 to 28 s each on 16 vCPUs (Intel Xeon).", "HSE06 single point (8 atoms, 75 k-points, spin-polarised): 50 s on 16 vCPUs (Intel Xeon).", "HSE06 DFPT permittivity and Born charges with their ground state (8 atoms, 75 k-points, further k-points of its own for the field's response, spin-polarised): 2.7 min on 32 vCPUs (Intel Xeon).", "Together these used 2.5 vCPU-hours."]}}